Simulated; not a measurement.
{"formula": "LaMoN3", "space_group": "C2/c", "property": "Bader charges", "method": {"name": "r²SCAN, with Bader's analysis of the density", "program": "our DFT code", "known_error": "In our tests on over 100 crystals, our DFT code's and VASP's mean charges of an element differed by 0.01 e in the median, and by about 0.3 e at most, in perchlorates, where our DFT code's match a calculation with all the electrons."}, "notes": ["Sites are numbered by element in the order of the structure's list, and are given only where an element's atoms differ by 0.05 e or more.", "A Bader charge is not an oxidation state: in a salt it's usually smaller, and in an alloy it also counts how the atoms share the space.", "Our own script averages the atoms' charges, and gives any maximum of the density on a bond between two like atoms of a non-metal or metalloid to those atoms.", "The remaining notes are on the crystal's structure and ground state.", "The gap in r²SCAN is typically 20 to 30% too narrow, by our tests."], "structure": {"cell": {"a": 10.797, "b": 10.099, "c": 6.294, "beta": 107.72}, "sites": [["La", "4e", 0, 0.0927, 0.25], ["La", "4e", 0, 0.6833, 0.25], ["Mo", "8f", 0.2093, 0.4102, 0.2539], ["N", "8f", 0.1149, 0.112, 0.6545], ["N", "8f", 0.1333, 0.2594, 0.1453], ["N", "8f", 0.1506, 0.4778, 0.4986]], "relaxed_in": "r²SCAN", "starting_structure": "a calculated one from the Materials Project"}, "values": {"mean_charges_e": {"La": 2.04, "Mo": 2.21, "N": -1.42}, "charges_of_unlike_sites_e": {"N1": -1.47, "N2": -1.33, "N3": -1.45}, "mean_basin_volumes_Å3": {"La": 19.4, "Mo": 12.2, "N": 16.7}}, "ground_state": {"method": "r²SCAN", "program": "our DFT code", "energy_above_hull_meV_per_atom": 0, "magnetic_order": "none"}, "run_times": {"this_property": ["Our DFT code, r²SCAN single point with Bader charges (20 atoms, 120 k-points): 13 s on 16 vCPUs (AMD EPYC)."]}}